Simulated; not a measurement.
{"material": "amorphous Ge₁₉Te₄₇Se₃₄", "nominal_atomic_percent": {"Ge": 19.0, "Se": 34.0, "Te": 47.0}, "how_its_cells_were_made": "A learned potential (a NEP) cooled 6 melts of about 100 atoms (starting temperature 1200 K) at 0.7 K/ps, under 0.3 GPa, and another, PET-MAD, annealed them. VASP, in r²SCAN+rVV10 without spin, then relaxed each glass's atoms and volume at 0 K. The melts were cooled under a load, which was chosen to bring six trial glasses near their measured densities. So fast a quench leaves more disorder than a real glass has, and the composition may really crystallise or unmix.", "cell": "Number 6 of 6. One cell's values scatter about the glass's.", "atoms_in_the_cell": {"Ge": 19, "Se": 34, "Te": 47}, "structure": {"method": "A learned potential's quench, last relaxed in r²SCAN+rVV10 by our DFT code.", "cubic_cell_side_angstrom": 14.993, "positions_angstrom": {"Ge": [[3.16, 9.45, 6.14], [6.64, 10.61, 1.24], [5.17, 8.44, 10.59], [0.64, 10.5, 14.31], [9.15, 3.55, 2.47], [12.88, 5.94, 8.32], [5.69, 9.4, 13.49], [14.48, 10.43, 6.65], [5.41, 12.1, 5.4], [12.85, 10.93, 1.45], [1.38, 13.74, 12.57], [8.36, 13.93, 12.38], [8.74, 13.6, 6.63], [9.1, 11.4, 9.7], [12.29, 9.79, 8.76], [10.47, 5.41, 5.4], [0.6, 11.78, 3.66], [7.38, 11.99, 3.92], [10.62, 14.77, 14.17]], "Se": [[4.84, 3.01, 6.95], [9.53, 1.02, 12.45], [10.65, 5.36, 3.0], [8.59, 9.36, 10.88], [9.67, 14.92, 1.35], [8.64, 11.25, 7.38], [4.98, 10.62, 11.6], [4.5, 9.85, 0.5], [11.44, 11.63, 10.06], [7.86, 9.98, 14.29], [11.57, 3.5, 13.09], [2.96, 11.22, 7.7], [7.82, 13.37, 10.15], [0.21, 6.42, 8.6], [1.94, 12.49, 14.49], [7.22, 8.21, 9.34], [3.33, 7.76, 9.33], [7.52, 9.67, 3.23], [13.32, 10.86, 14.1], [9.39, 13.12, 4.41], [12.7, 6.09, 5.94], [6.29, 14.1, 13.56], [5.44, 7.21, 12.65], [1.95, 12.73, 10.47], [1.49, 9.39, 12.41], [10.4, 14.92, 7.6], [14.63, 10.14, 9.01], [10.49, 10.89, 1.58], [0.23, 12.63, 6.01], [6.63, 12.89, 1.83], [12.14, 10.03, 6.39], [4.02, 10.58, 4.18], [13.65, 12.84, 2.55], [9.93, 12.57, 13.51]], "Te": [[1.22, 9.38, 1.67], [10.16, 2.89, 6.06], [13.5, 14.39, 9.05], [4.31, 6.83, 2.12], [13.6, 3.74, 11.45], [13.86, 14.13, 12.19], [6.69, 0.14, 7.08], [9.72, 4.77, 11.92], [4.99, 14.94, 11.45], [13.84, 4.29, 1.03], [5.39, 2.67, 1.97], [5.53, 11.32, 7.86], [12.3, 3.5, 9.04], [2.02, 6.8, 0.52], [10.37, 8.34, 2.05], [0.42, 1.32, 8.8], [13.6, 1.88, 4.89], [2.85, 4.3, 14.07], [2.73, 14.69, 9.06], [1.25, 1.22, 5.4], [4.63, 7.39, 7.01], [13.54, 8.56, 2.33], [11.39, 7.56, 9.73], [8.88, 7.31, 6.15], [2.78, 0.89, 13.09], [14.76, 4.18, 3.54], [0.44, 2.73, 14.29], [12.61, 13.99, 6.4], [2.71, 13.4, 2.94], [3.06, 3.51, 8.72], [2.04, 5.48, 11.68], [0.06, 7.22, 12.39], [7.95, 2.31, 4.45], [13.14, 0.41, 14.58], [4.66, 14.55, 5.04], [1.89, 1.03, 2.68], [6.8, 4.61, 7.42], [5.79, 2.7, 11.32], [4.07, 4.57, 3.64], [7.82, 2.8, 9.53], [0.82, 8.57, 5.4], [1.09, 4.58, 7.03], [9.04, 6.84, 13.64], [6.61, 6.22, 4.82], [11.14, 1.93, 1.88], [11.54, 7.36, 14.75], [7.29, 4.21, 0.74]]}}, "density": {"method": "The volume that VASP's r²SCAN+rVV10 gave after the learned potential's quench.", "known_error": "It was about 4% under the measured density in 32 chalcogenide glasses and films.", "g_per_cm3": 4.96}, "thermal_conductivity": {"method": "Calculated by the harmonic theory of Allen and Feldman, in r²SCAN+rVV10 without spin, by our plane-wave PAW DFT code. That relaxed the cell's atoms again at its volume, to 0.003 eV/Å, and found its force constants by perturbation theory, at 300 eV and Γ. They were interpolated to 4×4×4 wavevectors. The long-ranged forces of the Born charges are left out in this cell, where the filled and empty levels at that k-point, which may be a defect's, lie within 0.5 eV, and the levels there are smeared by 0.05 eV. A mode's diffusivity sums its couplings to the others by the heat flux, and we gave that sum's delta function a Gaussian's standard deviation of 0.31 meV, which is four spacings of the lower half of the modes. The modes have Bose–Einstein statistics, and the structure is frozen at every temperature. Anharmonicity, the long free paths of sound waves, any electrons' heat and a film's interfaces are left out.", "known_error": "It usually reads low, and it failed its check on changes. For about 35 chalcogenide glasses and films at room temperature, it gave a median of about 0.75 of the measured value, and 0.6 to 1.15 for eight in ten. Most bulk selenides read about 0.7, as did Ge₂Sb₂Te₅, the best-measured film, while one laboratory's films and two Te-rich glasses mostly read high. It followed the changes among bulk Ge–Ga–Se glasses, but among like tellurides it did worse than assuming none. Other temperatures are unchecked, and many such glasses soften or crystallise below 600 K.", "at_300_k_w_per_m_k": 0.132, "along_x_y_and_z_at_300_k_w_per_m_k": [0.138, 0.112, 0.146], "by_temperature_w_per_m_k": {"100 K": 0.124, "150 K": 0.128, "200 K": 0.13, "250 K": 0.131, "300 K": 0.132, "400 K": 0.133, "500 K": 0.133, "600 K": 0.133}}, "run_times": ["r²SCAN+rVV10 relaxation, perturbation theory and Allen–Feldman sums in our DFT code (100 atoms): 2,929 s on 16 vCPUs (AMD EPYC)."]}